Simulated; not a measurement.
{"formula": "Rb3PbPu3Se8", "space_group": "R-3m", "property": "Bader charges", "method": {"name": "r²SCAN+rVV10, with Bader's analysis of the density", "program": "our DFT code", "known_error": "In our tests on over 100 crystals, our DFT code's and VASP's mean charges of an element differed by 0.01 e in the median, and by about 0.3 e at most, in perchlorates, where our DFT code's match a calculation with all the electrons."}, "notes": ["Sites are numbered by element in the order of the structure's list, and are given only where an element's atoms differ by 0.05 e or more.", "A Bader charge is not an oxidation state: in a salt it's usually smaller, and in an alloy it also counts how the atoms share the space.", "Our own script averages the atoms' charges, and gives any maximum of the density on a bond between two like atoms of a non-metal or metalloid to those atoms.", "Electrons between the atoms, as in an electride, count as an atom's unless the density has a maximum there.", "The values leave out spin–orbit coupling.", "The remaining notes are on the crystal's structure and ground state.", "A partly filled 5f shell has several states in r²SCAN, and a calculation can end in one that is up to 0.1 eV per atom above the lowest, with another gap and another ranking of the magnetic orders.", "r²SCAN puts the filled 5f levels of plutonium too high and the empty ones too low, which can close a gap, and then makes its magnetic order unreliable.", "r²SCAN+rVV10 can give a metal moments that are too large, or that the real one lacks, and can choose the wrong order."], "caution": "The crystal's structure or ground state is in some doubt; see the notes after the results.", "values": {"mean_charges_e": {"Rb": 0.8, "Pb": 0.91, "Pu": 1.81, "Se": -1.1}, "charges_of_unlike_sites_e": {"Se1": -1.18, "Se2": -1.07}, "mean_basin_volumes_Å3": {"Rb": 29.5, "Pb": 25.8, "Pu": 20.8, "Se": 38.4}}, "structure": {"cell": {"a": 8.524, "c": 23.514}, "sites": [["Rb", "9d", 0.5, 0, 0.5], ["Pb", "3a", 0, 0, 0], ["Pu", "9e", 0.5, 0, 0], ["Se", "6c", 0, 0, 0.2674], ["Se", "18h", 0.1559, 0.8441, 0.6005]], "relaxed_in": "r²SCAN+rVV10", "starting_structure": "a calculated one from the Alexandria database"}, "ground_state": {"method": "r²SCAN+rVV10", "program": "our DFT code", "energy_above_hull_meV_per_atom": 32, "magnetic_order": "ferromagnetic", "kind_of_order_is_decided_in_this_method": false}, "notes_on_the_results": {"notes": ["The remaining notes are on the crystal's structure and ground state.", "The ground state's moments on plutonium are the spins alone, without the orbital moments that spin–orbit coupling brings. The real moments on plutonium, and their order, may be quite different, or they may vanish.", "The magnetic order is undecided, since the lowest states are too close to rank with confidence.", "A distortion to a lower symmetry strains the crystal by up to 0.7% and shifts atoms by up to 0.02 Å, which is averaged out in the structure that is given.", "Spin–orbit coupling takes the ground state's density of states at the Fermi level from 0.59 to 0.85 per eV per atom. So large a change may come from a sharp peak, and is then unreliable."]}, "run_times": {"this_property": ["Our DFT code, r²SCAN+rVV10 single point with Bader charges, with its SCF unconverged (15 atoms, 192 k-points, spin-polarised): 7.2 min on 16 vCPUs (Intel Xeon).", "Our DFT code, r²SCAN+rVV10 single point with Bader charges (15 atoms, 192 k-points, spin-polarised): 34 min on 32 vCPUs (Intel Xeon).", "Together these used 20 vCPU-hours."]}}